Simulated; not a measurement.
{"series": "Core levels after adsorption of compounds of Hf on bare Ir(111)", "what_changes": "the ligands", "about": "These values are gathered from the members' own records, and the series may have further members that aren't given here. A pair of members is compared in the methods that have both. The methods disagree on it if two put it in opposite orders, each by more than any stated margin, and it's otherwise too close to tell if one is within that margin. Signs are counted likewise. A percentage is null where the mean size is within the margin. Agreement between methods doesn't show that they're right.", "quantities": [{"quantity": "Hf 4f7/2 binding energy from the Fermi level, in eV", "methods_and_checks": ["Plane-wave PAW DFT in VASP 6.6.1, as the difference of total energies with and without a core hole, corrected on a surface for the hole's periodic images. Each functional takes the same structure, which r²SCAN+rVV10 in our DFT code relaxed, mostly from a learned potential's proposal. Each element's binding energies are tied to one measured line, so the functionals' agreement on their size shows little, and it's their changes between members that test them. The runs have a frozen core, and on our test molecules r²SCAN's 2p shifts of Al, Si, P and S were on average 6 to 7% larger than all-electron PySCF's, by up to 0.6 eV, and some metals' were off by as large a share or more. A small shift whose initial- and final-state parts nearly cancel can be off by a larger one. A member with unlike atoms of an element gives the sort that its note names. Unless the quantity names an element, that atom can be of another element from one member to the next, as the one that binds comes first. Outside metals each face has its own zero, its vacuum level, so a change of binding energy between faces includes that of their potentials, and spectra wouldn't show it as it stands. Members can differ in their site and coverage, and their own records have the known errors."], "members": [{"member": "HfCl4", "note": "4f7/2 of Hf in HfCl4, bonded to 4 Cl, and to 2 Ir of the surface; its sort is unchecked against measurements", "r²SCAN": 15.69, "RPBE": 15.54, "PBEsol": 15.45}, {"member": "HfI4", "note": "4f7/2 of Hf in HfI4, bonded to 4 I, and to 4 Ir of the surface; its own record has a doubt; its sort is unchecked against measurements", "r²SCAN": 15.49, "RPBE": 15.36, "PBEsol": 15.31}, {"member": "Hf(NMe2)4", "note": "4f7/2 of Hf in Hf(NMe2)4, bonded to 4 N, and to 2 Ir of the surface; its sort is unchecked against measurements", "r²SCAN": 15.09, "RPBE": 15.01, "PBEsol": 14.87}, {"member": "HfCp(NMe2)3", "note": "4f7/2 of Hf in HfCp(NMe2)3, bonded to 3 N and C, and to 2 Ir of the surface; its own record has a doubt; its sort is unchecked against measurements", "r²SCAN": 15.18, "RPBE": 15.09, "PBEsol": 14.99}, {"member": "Hf(NEtMe)4", "note": "4f7/2 of Hf in Hf(NEtMe)4, bonded to 4 N, and to 2 Ir of the surface; its own record has a doubt; its sort is unchecked against measurements", "r²SCAN": 15.21, "RPBE": 15.11, "PBEsol": 14.97}], "agreement": {"margin": 0.1, "all methods": {"on_each_member's_sign": {"agree": 5, "disagree": 0}, "on_each_pair's_order": {"agree": 7, "disagree": 0, "too_close_to_tell": 3}}, "RPBE against r²SCAN": {"on_each_member's_sign": {"agree": 5, "disagree": 0}, "on_each_pair's_order": {"agree": 7, "disagree": 0, "too_close_to_tell": 3}, "mean_difference": -0.11, "mean_absolute_difference_as_percent_of_the_mean_size": 0.7, "mean_absolute_difference_in_changes_between_members_as_percent_of_their_mean_size": 11.9}, "PBEsol against r²SCAN": {"on_each_member's_sign": {"agree": 5, "disagree": 0}, "on_each_pair's_order": {"agree": 7, "disagree": 0, "too_close_to_tell": 3}, "mean_difference": -0.214, "mean_absolute_difference_as_percent_of_the_mean_size": 1.4, "mean_absolute_difference_in_changes_between_members_as_percent_of_their_mean_size": 11.3}}}, {"quantity": "shift of the named atom's line from the free molecule's, in eV", "methods_and_checks": ["Plane-wave PAW DFT in VASP 6.6.1, as the difference of total energies with and without a core hole, corrected on a surface for the hole's periodic images. Each functional takes the same structure, which r²SCAN+rVV10 in our DFT code relaxed, mostly from a learned potential's proposal. Each element's binding energies are tied to one measured line, so the functionals' agreement on their size shows little, and it's their changes between members that test them. The runs have a frozen core, and on our test molecules r²SCAN's 2p shifts of Al, Si, P and S were on average 6 to 7% larger than all-electron PySCF's, by up to 0.6 eV, and some metals' were off by as large a share or more. A small shift whose initial- and final-state parts nearly cancel can be off by a larger one. A member with unlike atoms of an element gives the sort that its note names. Unless the quantity names an element, that atom can be of another element from one member to the next, as the one that binds comes first. Outside metals each face has its own zero, its vacuum level, so a change of binding energy between faces includes that of their potentials, and spectra wouldn't show it as it stands. Members can differ in their site and coverage, and their own records have the known errors."], "members": [{"member": "HfCl4", "note": "4f7/2 of Hf in HfCl4, bonded to 4 Cl, and to 2 Ir of the surface; counted from free HfCl4's Hf bonded to 4 Cl; its sort is unchecked against measurements", "r²SCAN": -3.02, "RPBE": -3.02, "PBEsol": -2.8}, {"member": "HfI4", "note": "4f7/2 of Hf in HfI4, bonded to 4 I, and to 4 Ir of the surface; counted from free HfI4's Hf bonded to 4 I; its own record has a doubt; its sort is unchecked against measurements", "r²SCAN": -2.24, "RPBE": -2.21, "PBEsol": -2.0}, {"member": "Hf(NMe2)4", "note": "4f7/2 of Hf in Hf(NMe2)4, bonded to 4 N, and to 2 Ir of the surface; counted from free Hf(NMe2)4's Hf bonded to 4 N; its sort is unchecked against measurements", "r²SCAN": 0.46, "RPBE": 0.35, "PBEsol": 0.6}, {"member": "HfCp(NMe2)3", "note": "4f7/2 of Hf in HfCp(NMe2)3, bonded to 3 N and C, and to 2 Ir of the surface; counted from free HfCp(NMe2)3's Hf bonded to 3 N and 5 C; its own record has a doubt; its sort is unchecked against measurements", "r²SCAN": 0.3, "RPBE": 0.21, "PBEsol": 0.47}, {"member": "Hf(NEtMe)4", "note": "4f7/2 of Hf in Hf(NEtMe)4, bonded to 4 N, and to 2 Ir of the surface; counted from free Hf(NEtMe)4's Hf bonded to 4 N; its own record has a doubt; its sort is unchecked against measurements", "r²SCAN": 0.63, "RPBE": 0.52, "PBEsol": 0.75}], "agreement": {"margin": 0.1, "all methods": {"on_each_member's_sign": {"agree": 5, "disagree": 0}, "on_each_pair's_order": {"agree": 10, "disagree": 0}}, "RPBE against r²SCAN": {"on_each_member's_sign": {"agree": 5, "disagree": 0}, "on_each_pair's_order": {"agree": 10, "disagree": 0}, "mean_difference": -0.056, "mean_absolute_difference_as_percent_of_the_mean_size": 5.1, "mean_absolute_difference_in_changes_between_members_as_percent_of_their_mean_size": 3.9}, "PBEsol against r²SCAN": {"on_each_member's_sign": {"agree": 5, "disagree": 0}, "on_each_pair's_order": {"agree": 10, "disagree": 0}, "mean_difference": 0.178, "mean_absolute_difference_as_percent_of_the_mean_size": 13.4, "mean_absolute_difference_in_changes_between_members_as_percent_of_their_mean_size": 3.2}}}, {"quantity": "shift from the substrate's own line, of a surface atom that the species has changed, in eV", "methods_and_checks": ["Plane-wave PAW DFT in VASP 6.6.1, as the difference of total energies with and without a core hole, corrected on a surface for the hole's periodic images. Each functional takes the same structure, which r²SCAN+rVV10 in our DFT code relaxed, mostly from a learned potential's proposal. Each element's binding energies are tied to one measured line, so the functionals' agreement on their size shows little, and it's their changes between members that test them. The runs have a frozen core, and on our test molecules r²SCAN's 2p shifts of Al, Si, P and S were on average 6 to 7% larger than all-electron PySCF's, by up to 0.6 eV, and some metals' were off by as large a share or more. A small shift whose initial- and final-state parts nearly cancel can be off by a larger one. A member with unlike atoms of an element gives the sort that its note names. Unless the quantity names an element, that atom can be of another element from one member to the next, as the one that binds comes first. Outside metals each face has its own zero, its vacuum level, so a change of binding energy between faces includes that of their potentials, and spectra wouldn't show it as it stands. Members can differ in their site and coverage, and their own records have the known errors."], "members": [{"member": "HfCl4", "note": "4f7/2 of surface Ir bonded to 9 Ir, and to Cl of the species; its sort is unchecked against measurements", "r²SCAN": -0.24, "RPBE": -0.24, "PBEsol": -0.23}, {"member": "HfI4", "note": "4f7/2 of surface Ir bonded to 9 Ir, and to Hf of the species; its own record has a doubt; its sort is unchecked against measurements", "r²SCAN": -0.29, "RPBE": -0.3, "PBEsol": -0.3}, {"member": "Hf(NMe2)4", "note": "4f7/2 of surface Ir bonded to 9 Ir, and to N of the species; its sort is unchecked against measurements", "r²SCAN": -0.12, "RPBE": -0.13, "PBEsol": -0.12}, {"member": "HfCp(NMe2)3", "note": "4f7/2 of surface Ir bonded to 9 Ir, and to C of the species; its own record has a doubt; its sort is unchecked against measurements", "r²SCAN": -0.34, "RPBE": -0.32, "PBEsol": -0.32}, {"member": "Hf(NEtMe)4", "note": "4f7/2 of surface Ir bonded to 9 Ir, and to N of the species; its own record has a doubt; its sort is unchecked against measurements", "r²SCAN": -0.15, "RPBE": -0.16, "PBEsol": -0.15}], "agreement": {"margin": 0.1, "all methods": {"on_each_member's_sign": {"agree": 5, "disagree": 0}, "on_each_pair's_order": {"agree": 5, "disagree": 0, "too_close_to_tell": 5}}, "RPBE against r²SCAN": {"on_each_member's_sign": {"agree": 5, "disagree": 0}, "on_each_pair's_order": {"agree": 5, "disagree": 0, "too_close_to_tell": 5}, "mean_difference": -0.002, "mean_absolute_difference_as_percent_of_the_mean_size": 4.4, "mean_absolute_difference_in_changes_between_members_as_percent_of_their_mean_size": 12.1}, "PBEsol against r²SCAN": {"on_each_member's_sign": {"agree": 5, "disagree": 0}, "on_each_pair's_order": {"agree": 5, "disagree": 0, "too_close_to_tell": 5}, "mean_difference": 0.004, "mean_absolute_difference_as_percent_of_the_mean_size": 3.5, "mean_absolute_difference_in_changes_between_members_as_percent_of_their_mean_size": 12.1}}}, {"quantity": "N 1s binding energy from the Fermi level, in eV", "methods_and_checks": ["Plane-wave PAW DFT in VASP 6.6.1, as the difference of total energies with and without a core hole, corrected on a surface for the hole's periodic images. Each functional takes the same structure, which r²SCAN+rVV10 in our DFT code relaxed, mostly from a learned potential's proposal. Each element's binding energies are tied to one measured line, so the functionals' agreement on their size shows little, and it's their changes between members that test them. The runs have a frozen core, and on our test molecules r²SCAN's 2p shifts of Al, Si, P and S were on average 6 to 7% larger than all-electron PySCF's, by up to 0.6 eV, and some metals' were off by as large a share or more. A small shift whose initial- and final-state parts nearly cancel can be off by a larger one. A member with unlike atoms of an element gives the sort that its note names. Unless the quantity names an element, that atom can be of another element from one member to the next, as the one that binds comes first. Outside metals each face has its own zero, its vacuum level, so a change of binding energy between faces includes that of their potentials, and spectra wouldn't show it as it stands. Members can differ in their site and coverage, and their own records have the known errors."], "members": [{"member": "Hf(NMe2)4", "note": "1s of N in Hf(NMe2)4, bonded to 2 C and Hf, and to Ir of the surface; its sort is unchecked against measurements", "r²SCAN": 397.95, "RPBE": 398.04, "PBEsol": 398.19}, {"member": "HfCp(NMe2)3", "note": "1s of N in HfCp(NMe2)3, bonded to 2 C and Hf, and to Ir of the surface; its own record has a doubt; its sort is unchecked against measurements", "r²SCAN": 398.19, "RPBE": 398.26, "PBEsol": 398.41}, {"member": "Hf(NEtMe)4", "note": "1s of N in Hf(NEtMe)4, bonded to 2 C and Hf, and to Ir of the surface; its own record has a doubt; its sort is unchecked against measurements", "r²SCAN": 397.87, "RPBE": 397.95, "PBEsol": 398.11}], "agreement": {"margin": 0.1, "all methods": {"on_each_member's_sign": {"agree": 3, "disagree": 0}, "on_each_pair's_order": {"agree": 2, "disagree": 0, "too_close_to_tell": 1}}, "RPBE against r²SCAN": {"on_each_member's_sign": {"agree": 3, "disagree": 0}, "on_each_pair's_order": {"agree": 2, "disagree": 0, "too_close_to_tell": 1}, "mean_difference": 0.08, "mean_absolute_difference_as_percent_of_the_mean_size": 0.0, "mean_absolute_difference_in_changes_between_members_as_percent_of_their_mean_size": 6.3}, "PBEsol against r²SCAN": {"on_each_member's_sign": {"agree": 3, "disagree": 0}, "on_each_pair's_order": {"agree": 2, "disagree": 0, "too_close_to_tell": 1}, "mean_difference": 0.233, "mean_absolute_difference_as_percent_of_the_mean_size": 0.1, "mean_absolute_difference_in_changes_between_members_as_percent_of_their_mean_size": 6.2}}}, {"quantity": "C 1s binding energy from the Fermi level, in eV", "methods_and_checks": ["Plane-wave PAW DFT in VASP 6.6.1, as the difference of total energies with and without a core hole, corrected on a surface for the hole's periodic images. Each functional takes the same structure, which r²SCAN+rVV10 in our DFT code relaxed, mostly from a learned potential's proposal. Each element's binding energies are tied to one measured line, so the functionals' agreement on their size shows little, and it's their changes between members that test them. The runs have a frozen core, and on our test molecules r²SCAN's 2p shifts of Al, Si, P and S were on average 6 to 7% larger than all-electron PySCF's, by up to 0.6 eV, and some metals' were off by as large a share or more. A small shift whose initial- and final-state parts nearly cancel can be off by a larger one. A member with unlike atoms of an element gives the sort that its note names. Unless the quantity names an element, that atom can be of another element from one member to the next, as the one that binds comes first. Outside metals each face has its own zero, its vacuum level, so a change of binding energy between faces includes that of their potentials, and spectra wouldn't show it as it stands. Members can differ in their site and coverage, and their own records have the known errors."], "members": [{"member": "Hf(NMe2)4", "note": "1s of C in Hf(NMe2)4, bonded to 3 H and N; its sort is unchecked against measurements", "r²SCAN": 284.61, "RPBE": 284.64, "PBEsol": 284.6}, {"member": "HfCp(NMe2)3", "note": "1s of C in HfCp(NMe2)3, bonded to H and 2 C, and to Ir of the surface; its own record has a doubt; its sort is unchecked against measurements", "r²SCAN": 283.61, "RPBE": 283.71, "PBEsol": 283.81}, {"member": "Hf(NEtMe)4", "note": "1s of C in Hf(NEtMe)4, bonded to 3 H and N; its own record has a doubt; its sort is unchecked against measurements", "r²SCAN": 284.53, "RPBE": 284.55, "PBEsol": 284.5}], "agreement": {"margin": 0.1, "all methods": {"on_each_member's_sign": {"agree": 3, "disagree": 0}, "on_each_pair's_order": {"agree": 2, "disagree": 0, "too_close_to_tell": 1}}, "RPBE against r²SCAN": {"on_each_member's_sign": {"agree": 3, "disagree": 0}, "on_each_pair's_order": {"agree": 2, "disagree": 0, "too_close_to_tell": 1}, "mean_difference": 0.05, "mean_absolute_difference_as_percent_of_the_mean_size": 0.0, "mean_absolute_difference_in_changes_between_members_as_percent_of_their_mean_size": 8.0}, "PBEsol against r²SCAN": {"on_each_member's_sign": {"agree": 3, "disagree": 0}, "on_each_pair's_order": {"agree": 2, "disagree": 0, "too_close_to_tell": 1}, "mean_difference": 0.0533, "mean_absolute_difference_as_percent_of_the_mean_size": 0.0, "mean_absolute_difference_in_changes_between_members_as_percent_of_their_mean_size": 23.0}}}]}